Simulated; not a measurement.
{"formula": "HoPd2Ge2", "space_group": "I4/mmm", "property": "relaxed structure and formation energy", "method": {"name": "r²SCAN", "program": "our DFT code", "known_error": "On compounds of trivalent lanthanides with 4f in the core in our tests, it missed measured volumes by 1.5% and five formation enthalpies by 0.1 eV per atom on average."}, "notes": ["A learned potential took the relaxation's first steps, and DFT finished it. No distortion of lower symmetry was looked for, except any that an order of spins or orbitals brings, so the crystal may be unstable against one.", "The hull is built from a list of measured and predicted phases of these elements, in the same method. Most of those were relaxed by a learned potential and then loosely by DFT, which in a few left the potential's cell as it was.", "The states at the Fermi level are averaged over about 0.1 eV.", "Our list of phases has no other structure of this formula, so none was compared.", "Ho is calculated as trivalent, with its 4f electrons held in the core, so their moment and levels are left out. Its PAW file is pslibrary's, regenerated with an added f projector that was set by agreement with VASP."], "structure": {"cell": {"a": 4.211, "c": 10.146}, "sites": [["Ho", "2a", 0, 0, 0], ["Pd", "4d", 0, 0.5, 0.25], ["Ge", "4e", 0, 0, 0.3816]], "relaxed_in": "r²SCAN", "before_relaxation": {"source": "a measured one from the Crystallography Open Database", "space_group": "I4/mmm", "cell": {"a": 4.214, "c": 10.016}, "sites": [["Ho", "2a", 0, 0, 0], ["Pd", "4d", 0, 0.5, 0.25], ["Ge", "4e", 0, 0, 0.3765]]}}, "values": {"formation_energy_eV_per_atom": -0.819, "energy_above_hull_meV_per_atom": 0, "band_gap_eV": 0.0, "states_at_fermi_level_per_eV_per_atom": 0.46, "unenhanced_sommerfeld_coefficient_mJ_per_K2_per_mol_of_atoms": 1.08, "density_g_per_cm3": 9.65, "volume_Å3_per_atom": 17.99, "magnetic_order_without_4f_moments": "none", "dimensions_of_bonding": 3, "is_polar": false, "nearest_neighbours_Å": {"Ge–Ge": 2.4, "Pd–Ge": 2.49, "Ho–Ge": 3.21}, "neighbours": {"Ho": "8 Ge at 3.21 Å and 8 Pd at 3.30 Å", "Pd": "4 Ge at 2.49 Å, 4 Pd at 2.98 Å and 4 Ho at 3.30 Å", "Ge": "1 Ge at 2.40 Å, 4 Pd at 2.49 Å and 4 Ho at 3.21 Å"}, "lowest_mixture_of_other_formulas": [{"formula": "Ho3Pd4Ge4", "space_group": "Immm", "share_of_atoms": 0.733, "formation_energy_eV_per_atom": -0.957, "structure_is_from": "the Materials Project"}, {"formula": "PdGe", "space_group": "Pnma", "share_of_atoms": 0.267, "formation_energy_eV_per_atom": -0.418, "structure_is_from": "the Materials Project"}], "energy_above_that_mixture_meV_per_atom": -6}, "measured": ["Measured at an unlisted temperature: a = 4.214 Å and c = 10.016 Å (Journal of Alloys and Compounds 365, 39, 2004; COD 1533836). The relaxed volume is 1.1% larger. In the measured cell, the relaxed fractional coordinates put every atom within 0.06 Å of its measured place.", "Measured: volume 17.78 Å³/atom (diffraction)."], "notes_on_the_results": {"notes": ["The formation energy is relative to hcp Ho (with weak ferromagnetic 5d moments in r²SCAN; another order or stacking of that metal may lie slightly lower), fcc Pd (ferromagnetic in r²SCAN, unlike the real metal; the moments lower it by about 10 meV per atom) and diamond Ge.", "The relaxed crystal is itself among the listed phases, one from the Materials Project, and the Materials Project or the COD lists a sample in its space group.", "Formation energies here have false steps from one lanthanide to the next. The energy above the hull mostly cancels these steps. These calculations overstate the lanthanides' contraction. In our r²SCAN tests against measured cells, insulators' volumes were typically 2% too large with Pr or Nd and 1 to 2% too small with Dy to Tm, against 0.5% too large with Y, La or Lu.", "No lower state came from starting with parallel spins."]}, "run_times": {"relaxation_and_ground_state": ["The learned potential PET-OMat, first guess at the structure, which DFT may not use (5 atoms): 8 s on 4 vCPUs (Intel Xeon).", "Our DFT code, r²SCAN single point, 5 runs (5 atoms): from 3 s (400 k-points, light settings) to 10 s (400 k-points, spin-polarised, light settings) on 4 vCPUs (AMD EPYC), summing to 32 s.", "Our DFT code, r²SCAN relaxation (5 atoms, 400 k-points, 7 steps): 63 s on 4 vCPUs (Intel Xeon).", "Our DFT code, r²SCAN single point with band energies (5 atoms, 512 k-points, bands at 210 k-points): 9 s on 4 vCPUs (AMD EPYC).", "Together these used 7.5 vCPU-minutes."]}}